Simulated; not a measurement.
{"formula": "Sr2Fe2O5", "space_group": "Ima2", "property": "dielectric response", "method": {"name": "r²SCAN+U (U = 2.5 eV on Fe) finite displacements for the vibrations and the Born charges, by forces and Berry phases, and HSE06 perturbation theory for the electronic permittivity, at 0 K, in its magnetic order", "program": "dft", "known_error": "In our tests of this method on magnetic insulators in which HSE06 gave a value, most of them with a U, the electronic permittivity was typically 5% from the measured one (12 crystals, whose mean errors reached 10%), and the static one typically 7% (15, many measured at room temperature, whose mean errors reached 21%)."}, "notes": ["Perturbation theory here doesn't take r²SCAN with spin, so the electronic permittivity is HSE06's, on the same structure.", "The indices and the reflectance, at normal incidence, hold well below the gap and above the vibrations, and the polarisability is by Clausius and Mossotti's relation. A single permittivity is a mean over directions, and the single index and the reflectance follow from the mean electronic permittivity. The principal indices are listed lowest first, and the birefringence is their spread.", "Tensors have x along a and y in the plane of a and b, and a Born tensor is that of the atom at its site's listed position, with a row for each direction of the field. An element's sites are numbered in the structure's order.", "The listed frequencies are harmonic, at Γ and transverse, with each degenerate set given once. Stability away from Γ wasn't calculated.", "The static permittivity is for a cell that keeps its shape, so it leaves out any part from a piezoelectric strain.", "The remaining notes are on the crystal's structure and ground state.", "In our tests on oxides, the gap in r²SCAN with a U missed measured ones by 0.5 eV on average, and was about as often too wide as too narrow.", "r²SCAN+U can choose the wrong magnetic order, or give one to a crystal that really has none."], "values": {"static_permittivity": 18.4, "electronic_permittivity": 4.36, "ionic_permittivity": 14.0, "refractive_index": 2.09, "principal_refractive_indices": [2.056, 2.08, 2.129], "birefringence": 0.072, "reflectance_below_the_gap": 0.124, "electronic_polarisability_Å3_per_formula_unit": 15.4, "static_permittivity_tensor": [[22.3, 0, 0], [0, 14.5, 0], [0, 0, 18.4]], "electronic_permittivity_tensor": [[4.53, 0, 0], [0, 4.23, 0], [0, 0, 4.33]], "born_charges_e": [{"site": "Sr", "mean": 2.47, "tensor": [[2.42, 0.03, -0.05], [-0.12, 2.56, 0.04], [-0.12, 0.07, 2.42]]}, {"site": "Fe1", "mean": 4.27, "tensor": [[3.95, 0.29, 0], [-0.46, 4.51, 0], [0, 0, 4.34]]}, {"site": "Fe2", "mean": 2.73, "tensor": [[3.54, 0, 0], [0, 2.06, 0.02], [0, -0.35, 2.59]]}, {"site": "O1", "mean": -2.02, "tensor": [[-1.62, 0, 0], [0, -1.82, -0.5], [0, -0.73, -2.62]]}, {"site": "O2", "mean": -2.64, "tensor": [[-1.91, 0, 0], [0.01, -3.08, -0.85], [0, -0.91, -2.94]]}, {"site": "O3", "mean": -2.32, "tensor": [[-3.45, 0.47, -0.2], [0.63, -1.86, 0.1], [-0.13, 0.03, -1.64]]}], "infrared_active_frequencies_cm-1": [109, 110, 122, 130, 131, 138, 146, 154, 170, 178, 184, 192, 200, 202, 222, 223, 227, 258, 268, 279, 288, 293, 302, 314, 334, 355, 358, 361, 377, 390, 429, 430, 504, 528, 557, 599, 625, 650, 695], "permittivity_that_each_adds": [0.0, 0.92, 0.03, 2.03, 0.07, 0.78, 0.82, 0.01, 0.09, 0.21, 0.13, 0.26, 1.33, 0.28, 0.05, 0.03, 0.08, 0.58, 0.07, 0.83, 0.82, 0.01, 1.38, 0.7, 0.88, 0.01, 0.0, 0.36, 0.13, 0.0, 0.02, 0.07, 0.22, 0.35, 0.03, 0.17, 0.27, 0.0, 0.01], "other_optical_frequencies_cm-1": [118, 124, 158, 176, 230, 282, 292, 353, 388, 479, 551, 681], "highest_polar_longitudinal_frequency_cm-1": 715}, "measured": ["Measured: highest zone-centre phonon 660 cm⁻¹ (Raman)."], "structure": {"cell": {"a": 15.473, "b": 5.708, "c": 5.543}, "sites": [["Sr", "8c", 0.1087, 0.017, 0], ["Fe", "4a", 0, 0, 0.4953], ["Fe", "4b", 0.25, 0.5683, 0.0356], ["O", "4b", 0.25, 0.6408, 0.3698], ["O", "8c", 0.0086, 0.7474, 0.2468], ["O", "8c", 0.1397, 0.0514, 0.4808]], "relaxed_in": "r²SCAN+U (U = 2.5 eV on Fe)", "starting_structure": "a calculated one from the Materials Project"}, "ground_state": {"method": "r²SCAN+U", "program": "dft", "energy_above_hull_meV_per_atom": 0, "magnetic_order": "antiferromagnetic"}, "notes_on_the_results": {"notes": ["Of the 14.0 that the ions add to the mean permittivity, 2.03 comes from the vibration at 130 cm⁻¹ (kinetic energy 53% Fe and 40% Sr), 1.38 from that at 302 cm⁻¹ (80% O and 19% Fe) and 1.33 from that at 200 cm⁻¹ (54% O, 31% Sr and 15% Fe). The lowest vibration that adds 0.1 or more is at 110 cm⁻¹ (37% Sr, 36% Fe and 27% O), and adds 0.92. The polar vibrations' mean frequency, weighted by what each adds and taken over inverse squares, is 184 cm⁻¹.", "The lowest optical vibration's kinetic energy is 97% Sr, and the highest one's 98% O.", "For comparison, the crystal was relaxed again and calculated wholly in PBEsol, with a U of 3.5 eV on Fe. Its volume there is 1.6% smaller. Its gap on the k-mesh is then 1.73 eV. That gives a mean electronic permittivity of 5.59 and a static one of 21.1, with the lowest vibration at 104 cm⁻¹. That relaxation, and any run in PBEsol with phonons or Berry phases, count in this record's times, but not in its values."]}, "run_times": {"this_property": ["r²SCAN+U finite-difference Γ-point phonons with their ground state (36 atoms, 32 k-points, spin-polarised): 76 min on 16 vCPUs (AMD EPYC).", "r²SCAN+U single point with Berry-phase polarisation, 30 runs (36 atoms, 60 k-points, spin-polarised): 4.2 to 8.4 min each on 16 vCPUs (AMD EPYC), summing to 3.0 h.", "HSE06 single point (36 atoms, 12 k-points, spin-polarised): 1.9 min on 16 vCPUs (AMD EPYC).", "HSE06 DFPT permittivity and Born charges with their ground state (36 atoms, 12 k-points, spin-polarised): 34 min on 32 vCPUs (AMD EPYC).", "PBEsol+U single point (36 atoms, 18 k-points, spin-polarised): 62 s on 4 vCPUs (AMD EPYC).", "PBEsol+U single point (36 atoms, 80 k-points, spin-polarised): 56 s on 16 vCPUs (AMD EPYC).", "PBEsol+U relaxation (36 atoms, 18 k-points, spin-polarised, 6 steps): 27 s on 16 vCPUs (AMD EPYC).", "PBEsol+U single point with band energies, 3 runs (36 atoms, 80 k-points, spin-polarised): from 43 s (bands at 7 k-points) to 99 s (bands at 47 k-points) on 16 vCPUs (AMD EPYC), summing to 3.6 min.", "PBEsol+U DFPT Γ-point phonons, permittivity and Born charges with their ground state (36 atoms, 32 k-points, 256-point k-mesh for the field's response in a reduced basis, spin-polarised): 1.7 h on 16 vCPUs (AMD EPYC).", "Together these used 115 vCPU-hours."]}}